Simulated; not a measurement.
{"formula": "Cu2MgSiS4", "space_group": "Pmn2_1", "property": "point defect", "of": {"defect": "Co on Mg's site"}, "method": {"name": "HSE06 supercell at one k-point, with the atoms held where r²SCAN left them after a search in PBEsol, and corrected for its size", "program": "VASP 6.6.1, with our DFT code for the band gap and the permittivities, and pydefect 0.10.1 for the correction", "known_error": "Twelve levels of V to Ni in five semiconductors, none an oxide or halide, lay 0.2 eV too near the valence band on average and up to 0.75."}, "notes": ["Charges from +3 to −3 were calculated, in a supercell of 64 atoms whose images lie 11.7 Å apart. There, at one mean-value k-point, away from Γ, VASP relaxed 36 defect structures with PBEsol, and then, with r²SCAN, the best at each charge that the defect held. A relaxation stops, often at its first step in the second functional, once it is predicted to gain under 4 meV more in the first or 8 meV in the second, and that gain is counted. One that runs out of steps may have up to 50 meV left. The size correction (after Kumagai and Oba) uses a static permittivity of 7.8 to 8.3 by axis.", "Where Co has a partly filled d or f shell, its levels are less sure, since its structures and spins are r²SCAN's, and a hybrid too can misplace such a shell.", "Only the nearest neighbours are listed, so longer bonds may be left out.", "The remaining notes are on the crystal's structure and ground state.", "r²SCAN puts Cu's and Ag's filled d levels too high, so such a compound's gap is typically 0.6 to 1.1 eV too narrow, and can close."], "caution": "Some of these results are doubtful; see the notes after them.", "structure": {"cell": {"a": 7.543, "b": 6.406, "c": 6.17}, "sites": [["Cu", "4b", 0.2479, 0.1766, 0], ["Mg", "2a", 0, 0.3439, 0.4897], ["Si", "2a", 0, 0.678, 0.9919], ["S", "2a", 0, 0.3587, 0.889], ["S", "2a", 0, 0.6953, 0.3389], ["S", "4b", 0.2284, 0.8379, 0.8691]], "relaxed_in": "r²SCAN", "starting_structure": "a measured one from the Crystallography Open Database"}, "values": {"host_band_gap_eV": 3.06, "stable_charges": [0, -1], "transition_levels": [{"charges": "0/-1", "above_valence_band_eV": 2.01, "below_conduction_band_eV": 1.05}]}, "ground_state": {"method": "r²SCAN", "program": "our DFT code", "energy_above_hull_meV_per_atom": 2, "magnetic_order": "none"}, "notes_on_the_results": {"notes": ["VASP then ran HSE06 on three of the defect's structures and on the perfect cell, with the atoms held. Those are the states that were stable in r²SCAN or might become so, and the hybrid hasn't tested any other charge. The valence-band top is the perfect cell's highest level, moved by r²SCAN's step from its k-point to the true top, and the gap of 3.1 eV is HSE06's by our DFT code.", "As the Fermi level rises through the gap, the defect's charge goes from 0 to −1. (0/−1) lies 2.01 eV above the valence-band top and 1.05 eV below the conduction-band bottom. No positive state was found to be stable in the gap (though the crossing (+1/0) lies only 0.13 eV inside the valence band).", "Counting from the valence-band top, the study from r²SCAN's energies, in the same gap, has (0/−1) at 1.91 eV.", "At a charge of 0, with three unpaired electrons and 91% of the atoms' spin on one Co, it has 4 S at 2.29 to 2.36 Å, where Mg had 4 S at 2.44 to 2.47 Å. At a charge of −1, with two unpaired electrons and 97% of the atoms' spin on one Co, it has 4 S at 2.29 to 2.36 Å, where Mg had 4 S at 2.44 to 2.47 Å.", "HSE06 often makes so wide a gap too narrow, by a few tenths of an eV or, in the widest, by over 2 eV, so levels may lie further from one edge or both than is given, and one just inside the true gap may be missed."]}, "run_times": {"this_property": ["Our DFT code, r²SCAN single point (16 atoms, 36 k-points): 9 s on 4 vCPUs (AMD EPYC).", "Our DFT code, HSE06 single point with band energies (16 atoms, 36 k-points, bands at 3 k-points): 84 s on 16 vCPUs (AMD EPYC).", "Our DFT code, r²SCAN single point with band energies (16 atoms, 64 k-points, bands at 4 k-points): 11 s on 4 vCPUs (AMD EPYC).", "Our DFT code, r²SCAN DFPT Γ-point phonons, permittivity and Born charges with their ground state (16 atoms, 54 k-points, further k-points of its own for the field's response): 63 s on 16 vCPUs (AMD EPYC).", "pydefect, finite-size charge corrections, 39 runs: 2 to 4 s each on 4 vCPUs, summing to 1.7 min.", "Its runs, timed or not, include those on the perfect crystal, and the semilocal search for the defect's structures."]}}